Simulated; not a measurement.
{"formula": "Li2CrO4·2H2O", "space_group": "P2_12_12_1", "property": "spin–orbit splittings at the band edges", "method": {"name": "r²SCAN with spin–orbit coupling", "program": "dft", "known_error": "In our tests on 11 semiconductors with no atom heavier than tellurium, r²SCAN's split-off energies were typically 5% under the measured ones (in Carrier and Wei, arXiv:cond-mat/0403409), while its gaps are usually too narrow, and its spin splittings have had only one test against measurement (Sakano et al., arXiv:1205.3005)."}, "notes": ["The bands, and so the gap, were made self-consistent with spin–orbit coupling, with no atom moved.", "Coordinates of k are in the reciprocal axes of the conventional cell.", "The remaining notes are on the crystal's structure and ground state.", "In a chromate or an alkali metal's vanadate, the gap in r²SCAN can be too wide, as four were by 15 to 23% in our tests."], "structure": {"cell": {"a": 5.47, "b": 7.704, "c": 11.875}, "sites": [["Li", "4a", 0.0821, 0.2048, 0.0006], ["Li", "4a", 0.1783, 0.1359, 0.3724], ["Cr", "4a", 0.1759, 0.1175, 0.6343], ["O", "4a", 0.1189, 0.6608, 0.8524], ["O", "4a", 0.1668, 0.7004, 0.1396], ["O", "4a", 0.196, 0.6666, 0.3872], ["O", "4a", 0.2009, 0.6426, 0.6112], ["O", "4a", 0.2246, 0.0156, 0.5144], ["O", "4a", 0.2408, 0.0043, 0.2381], ["H", "4a", 0.161, 0.7028, 0.3107], ["H", "4a", 0.1765, 0.6745, 0.6897], ["H", "4a", 0.2369, 0.5182, 0.6145], ["H", "4a", 0.2423, 0.5443, 0.3786]], "relaxed_in": "r²SCAN", "starting_structure": "a calculated one from the Materials Project"}, "values": {"r²SCAN_gap_without_the_coupling_eV": 3.35, "r²SCAN_gap_with_the_coupling_eV": 3.34, "valence_top_at": "near k = (0.33, 0, 0)", "conduction_bottom_at": "near k = (0.33, 0, 0)", "valence_spin_splitting_meV": 8, "conduction_spin_splitting_meV": 1}, "ground_state": {"method": "r²SCAN", "program": "dft", "energy_above_hull_meV_per_atom": 2, "magnetic_order": "none"}, "notes_on_the_results": {"notes": ["Without the coupling, neither edge is a threefold level that lies clear of the other bands, so no split-off energy is given.", "Spins at the valence edge: the band's two branches lie 7.9 meV apart. The edge lies 0.191 Å⁻¹ from the zone-boundary point k = (0.5, 0, 0), where time reversal makes them meet, and 9.9 meV higher than the band there. That is more than the splitting, so the edge has been moved by something else, and no linear coefficient describes it. Close to that point the band's branches part by 2αk, with α of 0.12 eV Å along [1 0 0] and next to nothing across it, which doesn't count as the edge's.", "Spins at the conduction edge: the band's two branches lie 1.0 meV apart. The edge lies 0.096 Å⁻¹ from the zone-boundary point k = (0.5, 0, 0), where time reversal makes them meet, and 1.7 meV lower than the band there. That is more than the splitting, so the edge has been moved by something else, and no linear coefficient describes it."]}, "run_times": {"this_property": ["r²SCAN+SOC single point with band energies (52 atoms, 24 k-points, with a search for the band edges over many further k-points): 2.5 min on 16 vCPUs (AMD EPYC)."]}}